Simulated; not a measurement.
{"formula": "Mg3P2", "space_group": "Ia-3", "property": "point defect", "of": {"defect": "Li on Mg's site"}, "method": {"name": "r²SCAN supercell at one k-point, searched from several starting structures in PBEsol, corrected for its size, and set against HSE06's band edges", "program": "VASP 6.6.1, with our DFT code for the band edges and the permittivity, and pydefect 0.10.1 for the correction", "known_error": "Twenty-four acceptors' levels were 0.26 eV from measured ones on average, and mostly too deep, and localised holes were up to 0.8 eV too deep; formation energies were 0.5 eV off for Schottky and Frenkel pairs, nearly all in halides, and a like calculation of neutral oxygen vacancies was 0.8 eV off."}, "notes": ["Aligned by the mean electrostatic potential, HSE06's valence-band top lies 0.31 eV below r²SCAN's, and its conduction-band bottom 0.03 eV below r²SCAN's, whose gap is 1.97 eV with the supercell's settings. Unless it is said below, a deep level stays put while those edges move, so its depth changes by that edge's shift.", "The remaining notes are on the crystal's structure and ground state.", "The gap in r²SCAN is typically 20 to 30% too narrow, by our tests."], "caution": "Some of these results are doubtful; see the notes after them.", "structure": {"cell": {"a": 12.011}, "sites": [["Mg", "48e", 0.1038, 0.1362, 0.6299], ["P", "8a", 0, 0, 0], ["P", "24d", 0.2737, 0, 0.25]], "relaxed_in": "r²SCAN", "starting_structure": "a measured one from the Crystallography Open Database"}, "values": {"host_band_gap_eV": 2.24, "stable_charges": [3, 0, -1], "further_charges_may_be_stable": true, "transition_levels": [{"charges": "+3/0", "above_valence_band_eV": 0.06, "below_conduction_band_eV": 2.19}, {"charges": "0/-1", "above_valence_band_eV": 0.33, "below_conduction_band_eV": 1.92}], "formation_energy_with_fermi_level_at_valence_band_top_eV": {"+3": 1.4, "+1": 1.81, "0": 1.57, "-1": 1.89}, "formation_energy_with_fermi_level_in_mid_gap_eV": 0.77, "growth_for_these_energies": {"favours_the_defect": "most", "chemical_potentials_from_elements_at_0_K_eV": {"Li": -1.27, "Mg": -1.25}, "in_equilibrium_with": ["solid MgP₄ from the Materials Project", "solid LiMgP from the Materials Project"]}, "unpaired_electrons": {"+3": 0, "0": 1, "-1": 0}}, "ground_state": {"method": "r²SCAN", "program": "our DFT code", "energy_above_hull_meV_per_atom": 0, "magnetic_order": "none"}, "notes_on_the_results": {"notes": ["Charges from +3 to −1 were calculated, in a supercell of 80 atoms whose images lie 12.0 Å apart. There, at one mean-value k-point, away from Γ, VASP relaxed 19 defect structures with PBEsol, and then, with r²SCAN, the best at each charge that the defect held. A relaxation stops, often at its first step in the second functional, once it is predicted to gain under 4 meV more in the first or 8 meV in the second, and that gain is counted. One that runs out of steps may have up to 50 meV left. The size correction (after Kumagai and Oba) uses a static permittivity of 11.0.", "The level (+3/0) is where those two charges cross, but the charge +2 may be stable between them, since no state was found that holds its electron, but with a calculated band mass of 0.35 free-electron masses that would be bound too tightly for a hydrogen-like model. Whatever that state's energy, the charges +3 and +1 cross 0.20 eV above the valence-band top and 2.04 eV below the conduction-band bottom. At the level (0/−1) the hole is localised on a single P (one with 1 Li and 5 Mg neighbours), though it is at the point of spreading. Its energy is taken from the orbital that it empties, in the distorted cell with that orbital filled, since r²SCAN would spread it out, and moves with the valence-band top from r²SCAN to HSE06. In our tests holes that spread this far over their neighbours came out 0.2 to 0.3 eV too deep in a cell of the usual size. So this acceptor may really be shallow.", "At a charge of −1, it has 4 P at 2.53 to 2.66 Å, where Mg had 4 P at 2.53 to 2.63 Å. At a charge of +3, it has 4 P at 2.47 to 2.74 Å and 1 Mg at 2.93 Å, where Mg had 4 P at 2.53 to 2.63 Å, and lies 0.3 Å off the site, and one P atom has moved 2.4 Å off its site, and two P have formed a bond of 2.27 Å. At a charge of 0 the defect has the localised hole. 53% of its orbital is on one P. The P's 5 bonds to Mg, of 2.55 Å, lengthen by between 0.05 and 0.12 Å, and its bond to Li, of 2.63 Å, lengthens by 0.29 Å.", "At a charge of +1 it or the atoms near it can rearrange, but the best such structure that was found misses being stable by 0.30 eV where it comes nearest: it has 4 P at 2.36 to 2.51 Å and 1 Mg at 2.72 Å, where Mg had 4 P at 2.53 to 2.63 Å, and lies 0.7 Å off the site, and 2 P atoms have moved 1.0 to 1.2 Å off their sites, and two P have formed a bond of 2.35 Å.", "The following capture's numbers are only for information, and aren't settled, since the carrier is loosely trapped, and in GaN such a one's emission came out 0.8 eV too low. At a charge of 0 the defect can capture an electron from the conduction-band bottom, which frees 1.92 eV. The atoms then move, by 1.7 amu^½ Å in mass-weighted distance, and give 0.36 eV to phonons, so the emission peaks at 1.56 eV. Of that relaxation, 0.09 eV is the correction for the cell's size, mostly for the ions' polarisation beyond it. The motion and its forces are only those within the cell. By the forces that set off that motion, the phonons' mean energy is 36 meV, and so the Huang–Rhys factor is 10. That makes the band 0.27 eV wide at half its height in the cold, and 0.35 eV at 300 K. The two states' parabolas cross 1.7 eV up, which is the classical barrier to capture without light. Any error in HSE06's gap passes into these energies.", "These further numbers aren't settled. A state at a charge of +2 isn't counted, since this method can't put a further, loosely held hole on the same footing as the trapped first one. If it is counted, then by r²SCAN's own states, at +3, +2, +1 and −1, without the trapped one, (+3/−1) lies 0.12 eV above the valence-band top, and the metastable (+3/+2) lies 0.29 eV above the valence-band top.", "With the Fermi level less than 0.35 eV below the conduction-band bottom its energy is below zero, so it would form until it had pushed the Fermi level back.", "The level (+3/0) lies so near the valence-band top that the charge +3 may not be stable. This Li has no valence electron left to give once the defect's charge is −1, so at +3 the further holes are on the host's atoms. Only the nearest neighbours are listed, so longer bonds may be left out."]}, "run_times": {"this_property": ["Our DFT code, r²SCAN single point (40 atoms, 3×3×3 k-mesh): 14 s on 4 vCPUs (AMD EPYC).", "Our DFT code, HSE06 single point (40 atoms, 3×3×3 k-mesh): 93 s on 32 vCPUs (AMD EPYC).", "Our DFT code, r²SCAN single point with band energies (40 atoms, 3×3×3 k-mesh, bands at 4 k-points): 8 s on 16 vCPUs (AMD EPYC).", "Our DFT code, r²SCAN DFPT Γ-point phonons, permittivity and Born charges with their ground state (40 atoms, 3×3×3 k-mesh, further k-points of its own for the field's response): 2.4 min on 16 vCPUs (AMD EPYC).", "pydefect, finite-size charge corrections, 27 runs: 2 to 4 s each on 4 vCPUs, summing to 73 s.", "Its runs, timed or not, include those on the perfect crystal, and any on an element, but not those behind its hull of competing phases."]}}